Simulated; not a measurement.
{"property": "binding of a point defect to a dislocation", "host": "Si", "host_structure": "diamond-cubic", "dislocation": "90° Shockley partial", "burgers_vector": "1/6⟨112⟩, 2.22 Å long", "line": "⟨110⟩", "glide_plane": "{111}", "form": "glide set, with the double-period reconstruction", "defect": "interstitial Ca", "series": ["Interstitials at the 90° Shockley partial (double period) in Si, by defect", "Interstitial Ca at the dislocations of Si, by dislocation", "Interstitial Ca at the 90° Shockley partial (double period) in diamond-cubic elements, by host"], "definition": "The defect's energy in the perfect crystal less that at its best place found at the core, each over the same cell without it, so that a positive value means attraction. The defect is defined by the atoms added and removed, and may take any shape. The main value has the Fermi level at the middle of each method's own gap, and on each side the charge that HSE06 makes stable there, among those found. The cores' own bands keep their filling.", "cell": "A periodic cell of 576 atoms, 15.4 Å long along the line, has two straight dislocations of opposite sign, joined by a ribbon of intrinsic stacking fault. Each lies 19 Å from the nearest other, and the cell was strained to cancel its mean stress, except along the line. One dislocation takes the defect.", "method": "Plane-wave PAW DFT in our DFT code, at 0 K, with no vibrations or spin–orbit coupling. Every run has a cutoff of 330 eV (the middle of its fade, and below the program's default for many elements) and Gaussian smearing of 0.01 eV. r²SCAN relaxed the structures, at its own lattice. The values in HSE06 and a dielectric-dependent r²SCAN hybrid (8.5% exact exchange, which is 1/ε∞ in r²SCAN) are single points on those. Each supercell's energy follows our DFT code's search for lower electronic states, magnetic ones included. The reference is a perfect supercell of 576 atoms with the same length along the line. Forces are under 0.02 eV/Å, at the k-point (¼, ¼, ¼). Charged cells have Kumagai and Oba's correction, with r²SCAN's static permittivity (a mean of 11.7), and the two cells are aligned by the potential at the atoms farthest from the cores. A charge counts only where our own test finds its carriers bound to the defect, and not spread through the cell or along a core. A carrier that only a hybrid's own relaxation would trap is missed.", "search": "At the core the learned potential PET-MAD made 96 relaxations, from unlike hollows and other places and from random leaps. At each charge of the main search another learned potential relaxed 76 starts. In 160 more in all, the interstitial had changed places with a near atom. DFT relaxed 13 structures: the lowest of those, and at other charges its own lowest. The perfect crystal was searched likewise, with 7 in DFT.", "known_errors": "This kind of calculation missed its small check against measurements. In Si, r²SCAN binds neutral O 44% and neutral B 90% more strongly than measured, and neutral Au 53% more weakly, though measurements average over sites. A weaker check of sites, mostly against images of nitride alloys, passed with 9 of 10: in eight cases in GaN, AlN and diamond (four from one experiment) r²SCAN puts the solute on the observed side of the core, as its size alone would, and in GaN it picks the dislocation that gathers more Al, but not the one that gathers more Mg. Binding energies in other hosts, and the charge levels, are unchecked. In 15 repeats, a cell with 1.8 times the atoms changed r²SCAN's binding by 0.025 eV (3%) on average, and by up to 0.08 eV (20%) for a charged dopant in GaAs. In 5, a longer line changed it by 0.016 eV (1%) on average. In 29 random cases, two searches from different seeds, one twice as wide and neither with exchanges of atoms, gave main values within 0.05 eV in 25. For a vacancy and an interstitial in SiC they differed by 0.6 and 0.7 eV (19 and 66%). In 6 cases the energy at some charge differed by over 0.1 eV, so the other charges and the levels are less sure. On 67 bindings in 14 semiconductors, r²SCAN in VASP differed by 0.024 eV (2%) on average, and at most by 0.18 eV (43%), for Cu in InP. That leaves out five in which VASP ended in another spin state, and those in which it gave no value. In 58 tests of r²SCAN, PBEsol and RPBE on small cells, these settings gave forces within 0.5% of those at 600 eV with the default cores.", "charge": {"at_the_core": 2, "in_the_perfect_crystal": 2}, "binding_energy_eV": {"r²SCAN": 2.08, "HSE06": 2.03, "dielectric-dependent r²SCAN hybrid": 2.09}, "agreement": "All find attraction. They span 0.06 eV, or 3% of their mean size.", "by_charge": {"+2": {"r²SCAN at the core": "12 Si at 2.76–3.38 Å, 0.0 μB", "r²SCAN in the perfect crystal": "10 Si at 2.58–2.84 Å, 0.0 μB", "binding_eV": {"r²SCAN": 2.08, "HSE06": 2.03}}, "+1": {"r²SCAN at the core": "12 Si at 2.77–3.36 Å, 1.0 μB", "r²SCAN in the perfect crystal": "10 Si at 2.57–2.84 Å, 1.0 μB", "binding_eV": {"r²SCAN": 2.13, "HSE06": 2.07}}, "0": {"r²SCAN at the core": "11 Si at 2.70–3.26 Å, 0.0 μB, but not stable while the clean core is neutral, so the core itself may hold these carriers", "r²SCAN in the perfect crystal": "8 Si at 2.75–3.09 Å, 0.0 μB, and metastable, as freeing carriers to a band gains 0.30 eV"}, "−1": {"r²SCAN at the core": "leaves electrons in a band", "r²SCAN in the perfect crystal": "not calculated"}, "−2": {"r²SCAN at the core": "leaves electrons in a band", "r²SCAN in the perfect crystal": "not calculated"}}, "charge_levels": {"about": "Transitions between the charges that count, in eV above the perfect crystal's valence edge, so with no shallow, hydrogen-like ones. HSE06 has only the charges that r²SCAN makes stable in or near its gap, at the core or in the crystal. The core's are given only within the window in which the clean core stays neutral, as judged by the clean array's bands and by opening a bond to trap two carriers.", "r²SCAN": {"crystal's_gap": 0.77, "in_the_perfect_crystal": {"+2/+1": 0.57}, "window": [0.07, 0.59], "at_the_core": {"+2/+1": 0.52}, "binding_eV_with_the_Fermi_level_at_the_window's_ends": [2.08, 2.13]}, "HSE06": {"crystal's_gap": 1.15, "in_the_perfect_crystal": {"+2/+1": 0.92}, "window": [0.09, 0.97], "at_the_core": {"+2/+1": 0.88}, "binding_eV_with_the_Fermi_level_at_the_window's_ends": [2.03, 2.07]}}, "by_place": {"about": "r²SCAN's binding at each unlike place that it relaxed, with the charge +2 there and in the perfect crystal.", "columns": ["x from the core's middle (Å)", "y", "the clean site's volume (% over the crystal's)", "nearest atoms", "binding (eV)"], "rows": [[1.4, 1.4, 3.4, "12 Si at 2.76–3.38 Å", 2.08], [-1.4, 0.9, 3.1, "11 Si at 2.69–3.26 Å", 1.68], [1.7, -1.2, 0.3, "12 Si at 2.64–3.30 Å", 1.51], [-1.5, -0.8, 0.2, "10 Si at 2.62–3.11 Å", 1.24]]}, "structures_in_r²SCAN": {"about": "Of the main states. Atoms are given in Å from the guest, with z along the line, and at the core y normal to {111}. The crystal's nearest neighbours are 2.36 Å apart. An interstitial's clean site is the six nearest atoms of the clean cell. A Löwdin charge depends on its basis, and suits only a comparison of the two places.", "clean_core": {"period_ang": 7.7, "in_7.70_ang_of_line": {"rings_of_3_4_5_or_7_atoms": {"5": 4, "7": 8}, "atoms_without_their_four_usual_neighbours": {}}, "shortest_and_longest_bonds_ang": {"Si–Si": [2.31, 2.46]}, "least_and_greatest_bond_angle_deg": [94, 134]}, "at_the_core": {"ang_from_the_core's_middle": 1.9, "side": "away from the extra half-plane (stretched)", "clean_site's_Voronoi_volume_percent_over_the_crystal's": 3.4, "electron's_potential_energy_at_the_clean_site_over_the_far_atoms'_eV": -0.16, "nearest_atoms": "12 Si at 2.76–3.38 Å", "host_atoms_that_moved_over_0.3_bonds": 0, "Lowdin_charge_e": 1.76, "moment_added_to_the_cell_muB": 0.0, "charge_correction_eV": 0.27, "atoms": ["Ca 0.00 0.00 0.00", "Si 2.61 -0.90 0.00", "Si 2.30 1.56 0.09", "Si -0.68 -0.91 2.56", "Si -2.20 -0.91 -1.48", "Si -1.57 1.49 -1.77", "Si -2.05 -1.89 0.84", "Si -1.21 1.47 2.24", "Si 0.93 2.21 -1.83", "Si 1.60 -1.66 2.03", "Si 1.55 -1.82 -2.04", "Si 1.05 2.29 2.08", "Si -2.54 2.21 0.27", "Si -0.71 -1.82 -3.04"]}, "in_the_perfect_crystal": {"nearest_atoms": "10 Si at 2.58–2.84 Å", "host_atoms_that_moved_over_0.3_bonds": 0, "Lowdin_charge_e": 1.78, "moment_added_to_the_cell_muB": 0.0, "charge_correction_eV": 0.28, "atoms": ["Ca 0.00 0.00 0.00", "Si 1.22 -0.86 2.10", "Si 1.22 -0.86 -2.10", "Si 0.00 2.58 0.00", "Si -2.43 -0.86 0.00", "Si -2.31 1.63 0.00", "Si 1.16 1.63 2.00", "Si 1.16 1.63 -2.00", "Si -1.15 -1.64 2.00", "Si -1.15 -1.64 -2.00", "Si 2.32 -1.64 0.00"]}}, "run_times": ["r²SCAN relaxation of the host alone in the dipole's cell, with a search for lower electronic states, in our DFT code (576 atoms): 339 s on 32 vCPUs (AMD EPYC).", "a search of a defect's sites and shapes, with the learned potential PET-MAD, 2 runs (576 atoms): 255 to 355 s each on 16 vCPUs (AMD EPYC, Intel Xeon).", "r²SCAN relaxation of the defect in the dipole's cell, with a search for lower electronic states, in our DFT code, 13 runs (577 atoms): 26 to 91 s each on one H100.", "relaxations with a learned potential, and not DFT, 13 runs (577 atoms): 4 to 15 s each on one shared H100.", "HSE06 single point of the defect in the dipole's cell, with a search for lower electronic states, in our DFT code, 3 runs (577 atoms): 47 to 57 s each on one H100.", "HSE06 single point of the host alone in the dipole's cell, with a search for lower electronic states, in our DFT code (576 atoms): 44 s on one H200.", "r²SCAN relaxation of carriers that the clean core traps, in the dipole's cell, with a search for lower electronic states, in our DFT code, 2 runs (576 atoms): 328 to 339 s each on 32 vCPUs (AMD EPYC).", "dielectric-dependent r²SCAN hybrid single point of the defect in the dipole's cell, with a search for lower electronic states, in our DFT code (577 atoms): 61 s on one H100.", "dielectric-dependent r²SCAN hybrid single point of the host alone in the dipole's cell, with a search for lower electronic states, in our DFT code (576 atoms): 54 s on one H200.", "r²SCAN relaxation of the host alone in the perfect supercell, with a search for lower electronic states, in our DFT code (576 atoms): 321 s on 32 vCPUs (AMD EPYC).", "r²SCAN relaxation of the defect in the perfect supercell, with a search for lower electronic states, in our DFT code, 7 runs (577 atoms): 25 to 145 s each on one H100.", "HSE06 single point of the defect in the perfect supercell, with a search for lower electronic states, in our DFT code, 3 runs (577 atoms): 47 to 63 s each on one H100.", "HSE06 single point of the host alone in the perfect supercell, with a search for lower electronic states, in our DFT code (576 atoms): 47 s on one H100.", "dielectric-dependent r²SCAN hybrid single point of the defect in the perfect supercell, with a search for lower electronic states, in our DFT code (577 atoms): 62 s on one H100.", "dielectric-dependent r²SCAN hybrid single point of the host alone in the perfect supercell, with a search for lower electronic states, in our DFT code (576 atoms): 56 s on one H200."]}